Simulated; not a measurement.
{"formula": "Mg2In2Bi3", "space_group": "P-1", "property": "electric field gradients and quadrupole couplings", "method": {"name": "r²SCAN+rVV10", "program": "dft", "known_error": "In our tests on 74 crystals, 83 quadrupole couplings of various elements lay typically 10% from the measured ones, and within 25% four times in five, though small ones can be far off."}, "notes": ["The gradients are for atoms at rest. Vzz is the tensor's principal value of largest size. A coupling is the size of eQVzz/h, for the isotope's tabulated quadrupole moment Q (Stone, IAEA, INDC(NDS)-0833, 2021, and for Bi arXiv:2503.19488). A site's number counts its element's sites in the structure's order. The gradients are calculated with harder PAW data than usual, which can change the gradients at elements other than Bi by about a tenth.", "Spin–orbit coupling is left out, which can move the gradients at and beside In and Bi. In our tests it moved some heavy elements' by next to nothing, and Bi's in Bi₂Se₃ by over half."], "caution": "Some of these results are doubtful; see the notes after them.", "values": {"sites": {"Mg": {"Vzz_1e21_V_per_m2": -0.79, "asymmetry": 0.29, "isotope": "25Mg", "quadrupole_coupling_size_MHz": 3.8, "highest_NQR_line_MHz": 1.12}, "In": {"Vzz_1e21_V_per_m2": -8.08, "asymmetry": 1.0, "isotope": "115In", "quadrupole_coupling_size_MHz": 151, "highest_NQR_line_MHz": 23.0}, "Bi1": {"Vzz_1e21_V_per_m2": -60.4, "asymmetry": 0.68, "Vzz_axis": "at 29° to its shortest bond (to Mg)", "isotope": "209Bi", "quadrupole_coupling_size_MHz": 616, "highest_NQR_line_MHz": 98.7}, "Bi2": {"Vzz_1e21_V_per_m2": 50.8, "asymmetry": 0.44, "Vzz_axis": "at 84° to its shortest bond (to Mg)", "isotope": "209Bi", "quadrupole_coupling_size_MHz": 518, "highest_NQR_line_MHz": 85.0}}}, "structure": {"cell": {"a": 4.682, "b": 6.719, "c": 6.858, "alpha": 96.52, "beta": 106.7, "gamma": 95.13}, "sites": [["Mg", "2i", 0.3741, 0.0465, 0.7174], ["In", "2i", 0.4659, 0.408, 0.181], ["Bi", "1a", 0, 0, 0], ["Bi", "2i", 0.1358, 0.6961, 0.387]], "relaxed_in": "r²SCAN+rVV10", "starting_structure": "a calculated one from the Alexandria database"}, "ground_state": {"method": "r²SCAN+rVV10", "program": "dft", "energy_above_hull_meV_per_atom": 88, "magnetic_order": "none"}, "notes_on_the_results": {"notes": ["By Löwdin's projections, Bi1's p orbital along the axis of Vzz holds 1.55 electrons, and the two across it 1.17 each on average; Bi2's p orbital along the axis of Vzz holds 1.07 electrons, and the two across it 1.34 each on average. These counts move charge from anions to cations, so they compare only between sites with like neighbours, and to about 0.03 electron. In our tests such counts followed large changes of a gradient, but not always those of about 10%.", "At Mg and In, a coarser mesh of k-points may change the gradient by up to a quarter, or by 0.04 × 10²¹ V/m² where it is small.", "Where the asymmetry is near 1, Vzz's sign and axis say little."]}, "run_times": {"this_property": ["r²SCAN+rVV10 single point with electric field gradients, 2 runs (7 atoms, 800 eV cutoff): 66 s (896 k-points) and 2.5 min (2,160 k-points) on 16 vCPUs (AMD EPYC).", "r²SCAN+rVV10 single point (7 atoms, 539 k-points): 18 s on 16 vCPUs (AMD EPYC).", "Together these used 62 vCPU-minutes."]}}